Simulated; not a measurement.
{"formula": "Co2Ga2Ge", "space_group": "P-3m1", "property": "surface energy and work function", "of": {"face": "(0 1 -1 1)", "termination": "Ga, with Co at 0.29 Å beneath it as cut"}, "method": {"name": "r²SCAN on a slab", "program": "dft", "known_error": "In our r²SCAN tests, work functions were 0.2 eV too low on average and up to 0.7 (37 faces of 16 crystals), and five elements' mean surface energies within 21% of measurement; compounds' are untested."}, "notes": ["The slab has no spin, so any moment that Co would take up at the face is left out.", "The surface stress is rough: in our test on one face of a metal, it went from 0.8 to 1.9 N/m with the mesh and the thickness.", "The slab is bare and stoichiometric. A learned potential (PET-OMat) chose its cut and starting positions, from which r²SCAN relaxed it. A reconstruction may have been missed, and no other thickness was tried.", "The remaining notes are on the crystal's structure and ground state.", "r²SCAN puts the magnetic metals Cr, Fe and Co too low in energy beside many of their compounds, so one that has been made can seem unstable, most of all where that element is among its competing phases."], "values": {"surface_energy_J_per_m2": 1.39, "work_function_eV": 4.62, "tensile_surface_stress_averaged_over_directions_N_per_m": 1.8, "outer_atoms_move_out_from_slab_middle_A": {"Ga": -0.16}}, "structure": {"cell": {"a": 3.952, "c": 4.909}, "sites": [["Co", "2d", "1/3", "2/3", 0.137], ["Ga", "2d", "1/3", "2/3", 0.6334], ["Ge", "1a", 0, 0, 0]], "relaxed_in": "r²SCAN", "starting_structure": "a calculated one from the Alexandria database", "slab": {"atoms": 30, "thickness_A": 16.8, "surface_cell": {"a": 3.95, "b": 6.3, "gamma": 108.3}}}, "ground_state": {"method": "r²SCAN", "program": "dft", "energy_above_hull_meV_per_atom": 16, "magnetic_order": "none"}, "notes_on_the_results": {"notes": ["The cut breaks 16.9 Co–Ga (2.47 to 2.54 Å), 16.9 Ga–Ge (2.91 Å), 8.5 Co–Co (2.65 Å), 8.5 Co–Ge (2.38 Å) and 4.2 Ga–Ga (2.63 Å) bonds per nm², for the two new faces together."]}, "run_times": {"this_property": ["The learned potential PET-OMat, first guess at the structure, which DFT may not use (5 atoms): 10 s on 4 vCPUs (AMD EPYC).", "The learned potential PET-OMat, screening and relaxations of candidate slabs, 3 runs (at most 112 atoms): from 30 s (1 face) to 3.2 min (12 faces) on 16 vCPUs (AMD EPYC), summing to 4.3 min.", "r²SCAN relaxation in a fixed cell, 2 runs (cell with vacuum): 38 s (30 atoms, 60 k-points, 4 steps) and 79 s (50 atoms, 36 k-points, 5 steps) on 16 vCPUs (AMD EPYC).", "r²SCAN relaxation in a fixed cell, 2 runs (cell with vacuum, 5 steps): 21 s (15 atoms, 100 k-points) and 4.2 min (25 atoms, 80 k-points) on 4 vCPUs.", "r²SCAN single point, 7 runs: from 13 s (5 atoms, 14×14×14 k-mesh) to 4.5 min (10 atoms, 1,539 k-points) on 4 vCPUs, summing to 14 min.", "r²SCAN single point (50 atoms, 81 k-points, cell with vacuum): 1.8 min on 16 vCPUs (AMD EPYC).", "Together these used 3.4 vCPU-hours.", "These runs were for 4 cuts of its faces together."]}}